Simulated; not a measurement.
{"formula": "C16H16N2O4Se", "space_group": "C2/c", "property": "relaxed structure and formation energy", "method": {"name": "r²SCAN+rVV10", "program": "dft", "known_error": "On molecular and organic crystals with hydrogen in our tests, none with a Hubbard U, it put 14 formation energies 0.1 eV per atom below their measured enthalpies, and made volumes 5% too small, on average. Its competing phases and elements may have used any of our builds. Put on one zero, their energies agreed within 0.13 meV per atom in nine of ten, but about one magnetic run in fifty ended in another state."}, "notes": ["The hull is built from a list of measured and predicted phases of these elements, in the same method. Most of those were relaxed by a learned potential and then loosely by DFT, which in a few left the potential's cell as it was.", "The formation energy leaves out zero-point energy, which matters with so much hydrogen.", "An organic compound can lie far above the hull and still keep, since its bonds change only over high barriers.", "The groups are judged by their atoms' distances, and leave out bonds to metals.", "A label such as C1 counts that element's sites, in the structure's order.", "The formation energy is relative to graphite, H₂ molecules, O₂ molecules, N₂ molecules and trigonal Se.", "Our list of phases has no other structure of this formula, so none was compared.", "The gap in r²SCAN+rVV10 is typically 20 to 30% too narrow, by our tests."], "values": {"formation_energy_eV_per_atom": -0.225, "energy_above_hull_meV_per_atom": 200, "cohesive_energy_eV_per_atom": 4.95, "band_gap_eV": 1.9, "gap_is_direct": true, "least_direct_gap_eV": 1.9, "density_g_per_cm3": 1.71, "volume_Å3_per_atom": 9.42, "magnetic_order": "none", "covalent_groups_of_non_metals_per_formula_unit": {"C12H10N2": 1, "C4H6O4Se": 1}, "dimensions_of_bonding": 1, "is_polar": false, "nearest_neighbours_Å": {"C–H": 1.08, "H–O": 1.08, "C–O": 1.23, "C–N": 1.33, "C–C": 1.35, "C–Se": 1.95}, "neighbours": {"C1, C4 and C5": "1 H at 1.08 to 1.09 Å and 2 C at 1.35 to 1.45 Å (C–C–C 119 to 125°)", "C2": "2 H at 1.09 Å (109° apart), 1 C at 1.51 Å and 1 Se at 1.95 Å (C–C–Se 112°)", "C3": "3 C (2 at 1.40 and 1 at 1.45 Å)", "C6": "2 O at 1.23 and 1.31 Å (125° apart) and 1 C at 1.51 Å", "C7 and C8": "1 H at 1.08 to 1.09 Å, 1 N at 1.33 to 1.34 Å and 1 C at 1.38 Å (N–C–C 122 to 123°)", "H1, H2, H3, H4, H5, H6 and H7": "1 C at 1.08 to 1.09 Å", "H8": "1 O at 1.08 Å and 1 N at 1.47 Å", "O1": "1 C at 1.23 Å", "O2": "1 H at 1.08 Å and 1 C at 1.31 Å", "N": "2 C at 1.33 and 1.34 Å (C–N–C 119°) and 1 H at 1.47 Å", "Se": "2 C at 1.95 Å (93° apart)"}, "lowest_mixture_of_other_formulas": [{"formula": "C", "share_of_atoms": 0.4}, {"formula": "NH3·H2O", "space_group": "Pbca", "share_of_atoms": 0.287, "formation_energy_eV_per_atom": -0.675}, {"formula": "H2O", "space_group": "R-3", "share_of_atoms": 0.185, "formation_energy_eV_per_atom": -1.067, "structure_is_from": "the Materials Project"}, {"formula": "(NH4)2Se5", "space_group": "P2_1/c", "share_of_atoms": 0.077, "formation_energy_eV_per_atom": -0.278, "structure_is_by_analogy": true}, {"formula": "CH4", "space_group": "I-43m", "share_of_atoms": 0.051, "formation_energy_eV_per_atom": -0.258, "structure_is_from": "the Materials Project"}], "energy_above_that_mixture_meV_per_atom": 200}, "structure": {"cell": {"a": 15.914, "b": 10.228, "c": 9.048, "beta": 93.73}, "sites": [["C", "8f", 0.0218, 0.0459, 0.4655], ["C", "8f", 0.0729, 0.4409, 0.6694], ["C", "8f", 0.0869, 0.0202, 0.364], ["C", "8f", 0.114, 0.1059, 0.8291], ["C", "8f", 0.1242, 0.1254, 0.2937], ["C", "8f", 0.1336, 0.5007, 0.0668], ["C", "8f", 0.174, 0.1204, 0.7269], ["C", "8f", 0.184, 0.1019, 0.1925], ["H", "8f", 0.0083, 0.1488, 0.4824], ["H", "8f", 0.0338, 0.3691, 0.6073], ["H", "8f", 0.09, 0.1921, 0.8816], ["H", "8f", 0.1079, 0.392, 0.7613], ["H", "8f", 0.1066, 0.225, 0.3182], ["H", "8f", 0.1953, 0.2162, 0.6938], ["H", "8f", 0.2124, 0.1812, 0.1337], ["H", "8f", 0.2295, 0.4503, 0.4482], ["O", "8f", 0.1331, 0.3854, 0.0299], ["O", "8f", 0.1865, 0.4113, 0.5242], ["N", "8f", 0.2087, 0.0187, 0.6599], ["Se", "4e", 0, 0.4277, 0.25]], "relaxed_in": "r²SCAN+rVV10", "before_relaxation": {"source": "a measured one from the Crystallography Open Database", "space_group": "C2/c", "cell": {"a": 16.567, "b": 10.346, "c": 9.229, "beta": 90.36}, "sites": [["C", "8f", 0.0215, 0.0433, 0.4666], ["C", "8f", 0.071, 0.4433, 0.666], ["C", "8f", 0.0877, 0.0183, 0.3624], ["C", "8f", 0.1135, 0.1043, 0.8276], ["C", "8f", 0.1229, 0.1205, 0.2933], ["C", "8f", 0.1332, 0.4976, 0.0689], ["C", "8f", 0.1728, 0.1188, 0.7268], ["C", "8f", 0.1837, 0.0977, 0.1905], ["H", "8f", 0.004, 0.145, 0.484], ["H", "8f", 0.0389, 0.382, 0.6107], ["H", "8f", 0.0908, 0.1762, 0.8721], ["H", "8f", 0.0979, 0.3962, 0.7433], ["H", "8f", 0.1067, 0.2046, 0.3141], ["H", "8f", 0.1901, 0.202, 0.7052], ["H", "8f", 0.2078, 0.1676, 0.1445], ["H", "8f", 0.226, 0.468, 0.475], ["O", "8f", 0.1338, 0.3863, 0.0309], ["O", "8f", 0.184, 0.4149, 0.526], ["N", "8f", 0.2071, 0.0207, 0.6579], ["Se", "4e", 0, 0.4271, 0.25]]}}, "measured": ["Measured at an unlisted temperature: a = 16.567 Å, b = 10.346 Å, c = 9.229 Å and β = 90.36° (Tsaggeos et al., Crystal Growth & Design, 2012; COD 4505865). The relaxed volume is 7.1% smaller. In the measured cell, the relaxed fractional coordinates put every atom but H within 0.06 Å of its measured place, and every H within 0.32 Å. A measured place of H is often rough, above all where it was found with X-rays, which hardly see H and put it too near the atom that it is bonded to. One C atom's nearest C in the measured crystal lies at 1.30 Å, and in the relaxed one those two lie 1.35 Å apart. Either the calculation or the measurement may be at fault, since published coordinates are often much less sure than the cell."], "notes_on_the_results": {"notes": ["DFT reaches this structure both by itself and after a learned potential has taken the relaxation's first steps. No distortion of lower symmetry was looked for, except any that an order of spins or orbitals brings, so the crystal may be unstable against one.", "Its volume ends 7% smaller than in the measured structure from which it began. The calculation leaves out thermal and zero-point expansion.", "The strongest bonds, judged by their lengths, form chains, and the shortest contact between those is H–H at 2.32 Å. Between atoms other than H it is C–O at 3.19 Å.", "No moments survive from a start with parallel spins.", "The band gap is direct, at the zone-boundary point k = (1, 0, 0). Here k is in the reciprocal axes of the conventional cell."]}, "run_times": {"relaxation_and_ground_state": ["The learned potential PET-MAD, first guess at the structure, which DFT may not use (78 atoms): 1.8 min on 4 vCPUs (AMD EPYC).", "r²SCAN+rVV10 single point, 2 runs (78 atoms, 18 k-points, spin-polarised): 35 to 43 s each on 16 vCPUs (Intel Xeon).", "r²SCAN+rVV10 relaxation, 5 runs (78 atoms): from 11 s (18 k-points, 2 steps) to 55 s (60 k-points, 2 steps) on 16 vCPUs, summing to 2.3 min.", "r²SCAN+rVV10 single point with band energies, 2 runs (78 atoms, 18 k-points): 25 s (bands at 5 k-points) and 62 s (bands at 52 k-points) on 16 vCPUs (Intel Xeon).", "Together these used 88 vCPU-minutes."]}}